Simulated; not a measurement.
{"formula": "MgCd4Te5", "space_group": "I-4m2", "property": "point defect", "of": {"defect": "Fe on Mg's site"}, "method": {"name": "HSE06 supercell at one k-point, with the atoms held where r²SCAN+rVV10 left them after a search in PBEsol, and corrected for its size", "program": "VASP 6.6.1, with our DFT code for the band gap and the permittivities, and pydefect 0.10.1 for the correction", "known_error": "Twelve levels of V to Ni in five semiconductors, none an oxide or halide, lay 0.2 eV too near the valence band on average and up to 0.75."}, "notes": ["Charges from +4 to −2 were calculated, in a supercell of 50 atoms whose images lie 10.3 Å apart. There, at one mean-value k-point, away from Γ, VASP relaxed 34 defect structures with PBEsol, and then, with r²SCAN+rVV10, the best at each charge that the defect held. A relaxation stops, often at its first step in the second functional, once it is predicted to gain under 4 meV more in the first or 8 meV in the second, and that gain is counted. One that runs out of steps may have up to 50 meV left. The size correction (after Kumagai and Oba) uses a static permittivity of 9.6 to 9.7 by axis.", "Where Fe has a partly filled d or f shell, its levels are less sure, since its structures and spins come from semilocal functionals, and a hybrid too can misplace such a shell.", "An electron that might trap itself beside it wasn't sought. Only the nearest neighbours are listed, so longer bonds may be left out.", "The remaining notes are on the crystal's structure and ground state.", "The gap in r²SCAN+rVV10 is typically 20 to 30% too narrow, by our tests.", "With spin–orbit coupling a gap in r²SCAN+rVV10 is usually too narrow, so it needn't be nearer the real one than the gap without."], "caution": "Some of these results are doubtful; see the notes after them.", "structure": {"cell": {"a": 4.602, "c": 32.477}, "sites": [["Mg", "2a", 0, 0, 0], ["Cd", "4e", 0, 0, 0.1997], ["Cd", "4e", 0, 0, 0.4009], ["Te", "2c", 0, 0.5, 0.25], ["Te", "4f", 0, 0.5, 0.0484], ["Te", "4f", 0, 0.5, 0.6494]], "relaxed_in": "r²SCAN+rVV10", "starting_structure": "a calculated one, made by putting other elements into a structure from the Materials Project or the Crystallography Open Database and relaxing it with the learned potential PET-OMat"}, "values": {"host_band_gap_eV": 1.86, "stable_charges": [1, 0], "transition_levels": [{"charges": "+1/0", "above_valence_band_eV": 0.01, "below_conduction_band_eV": 1.85}]}, "ground_state": {"method": "r²SCAN+rVV10", "program": "our DFT code", "energy_above_hull_meV_per_atom": 1, "magnetic_order": "none"}, "notes_on_the_results": {"notes": ["VASP then ran HSE06 on five of the defect's structures and on the perfect cell, with the atoms held. Those are the states that were stable in r²SCAN or might become so, with any other spin that lay lowest in PBEsol but that neither of the two could hold, and the hybrid hasn't tested any other charge. The valence-band top is the perfect cell's highest level, moved by r²SCAN's step from its k-point to the true top, and the gap of 1.9 eV is HSE06's by our DFT code. These values leave out spin–orbit coupling, which narrows the ground state's gap by 0.25 eV.", "As the Fermi level rises through the gap, the defect's charge goes from +1 to 0. (+1/0) lies 0.01 eV above the valence-band top and 1.85 eV below the conduction-band bottom. No negative state was found to be stable in the gap (though the crossing (0/−1) lies only 0.23 eV inside the conduction band).", "Counting from the valence-band top, the study from r²SCAN+rVV10's energies, in the same gap, has (+1/0) at 0.50 eV; (0/−1) at 1.79 eV.", "At a charge of 0, with four unpaired electrons and 97% of the atoms' spin on one Fe, it has 4 Te at 2.65 Å, where Mg had 4 Te at 2.79 Å. At a charge of +1, with five unpaired electrons and 87% of the atoms' spin on one Fe, it has 4 Te at 2.62 Å, where Mg had 4 Te at 2.79 Å.", "In HSE06 some of the charge is in a band at a charge of +2 and −2, so those are left out.", "The level (+1/0) lies so near the valence-band top that the charge +1 may not be stable."]}, "run_times": {"this_property": ["Our DFT code, r²SCAN single point, 2 runs (10 atoms): 7 s (25 k-points) and 15 s (128 k-points) on 4 vCPUs (Intel Xeon Platinum 8488C).", "Our DFT code, r²SCAN single point with band energies, 3 runs (10 atoms): from 10 s (25 k-points, bands at 3 k-points) to 24 s (25 k-points, bands at 49 k-points) on 4 vCPUs, summing to 45 s.", "Our DFT code, HSE06 single point (10 atoms, 25 k-points): 37 s on 16 vCPUs (AMD EPYC).", "Our DFT code, r²SCAN DFPT Γ-point phonons, permittivity and Born charges with their ground state (10 atoms, 49 k-points, 200-point k-mesh for the density and further k-points of its own for the field's response): 3.2 min on 4 vCPUs (AMD EPYC 9R45).", "pydefect, finite-size charge corrections, 39 runs: 2 to 4 s each on 4 vCPUs, summing to 99 s.", "Its runs, timed or not, include those on the perfect crystal, and the semilocal search for the defect's structures."]}}